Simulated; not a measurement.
{"formula": "SrAg6Si2", "space_group": "P4/mmm", "property": "relaxed structure and formation energy", "method": {"name": "r²SCAN", "program": "dft", "known_error": "On alloys and other crystals with few anions or none in our tests, it missed measured formation enthalpies by 0.05 eV per atom and volumes by 1.5% on average. Its competing phases and elements may have used one too. Put on one zero, their energies agreed within 0.13 meV per atom in nine of ten, but about one magnetic run in fifty ended in another state."}, "notes": ["A learned potential took the relaxation's first steps, and DFT finished it. No distortion of lower symmetry was looked for, except any that an order of spins or orbitals brings, so the crystal may be unstable against one.", "The hull is built from a list of measured and predicted phases of these elements, in the same method. Most of those were relaxed by a learned potential and then loosely by DFT, which in a few left the potential's cell as it was.", "In our tests the cohesive energies of 22 transition metals missed by 0.4 eV per atom on average, and a compound carries its elements' errors in proportion.", "The states at the Fermi level are averaged over about 0.1 eV.", "A label such as Ag1 counts that element's sites, in the structure's order.", "The formation energy is relative to fcc Sr (ferromagnetic in r²SCAN, unlike the real metal; the moments lower that metal by about 8 meV per Sr atom), fcc Ag and diamond Si.", "Our list of phases has no other structure of this formula, so none was compared."], "structure": {"cell": {"a": 4.434, "c": 8.688}, "sites": [["Sr", "1a", 0, 0, 0], ["Ag", "1b", 0, 0, 0.5], ["Ag", "1d", 0.5, 0.5, 0.5], ["Ag", "4i", 0, 0.5, 0.29], ["Si", "2h", 0.5, 0.5, 0.1367]], "relaxed_in": "r²SCAN", "before_relaxation": {"source": "a calculated one from the Alexandria database", "space_group": "P4/mmm", "cell": {"a": 4.458, "c": 8.821}, "sites": [["Sr", "1a", 0, 0, 0], ["Ag", "1b", 0, 0, 0.5], ["Ag", "1d", 0.5, 0.5, 0.5], ["Ag", "4i", 0, 0.5, 0.2864], ["Si", "2h", 0.5, 0.5, 0.135]]}}, "values": {"formation_energy_eV_per_atom": -0.151, "energy_above_hull_meV_per_atom": 26, "cohesive_energy_eV_per_atom": 3.3, "band_gap_eV": 0.0, "states_at_fermi_level_per_eV_per_atom": 0.27, "unenhanced_sommerfeld_coefficient_mJ_per_K2_per_mol_of_atoms": 0.63, "density_g_per_cm3": 7.69, "volume_Å3_per_atom": 18.98, "magnetic_order": "none", "dimensions_of_bonding": 3, "is_polar": false, "nearest_neighbours_Å": {"Si–Si": 2.37, "Ag–Si": 2.59, "Ag–Ag": 2.87, "Sr–Si": 3.35}, "neighbours": {"Sr": "8 Si at 3.35 Å and 8 Ag at 3.36 Å", "Ag1": "12 Ag (8 at 2.87 and 4 at 3.14 Å) [cuboctahedron]", "Ag2": "12 Ag (8 at 2.87 and 4 at 3.14 Å) and 2 Si at 3.16 Å", "Ag3": "2 Si at 2.59 Å (118° apart), 8 Ag (4 at 2.87 and 4 at 3.14 Å) and 2 Sr at 3.36 Å", "Si": "1 Si at 2.37 Å, 5 Ag (4 at 2.59 and 1 at 3.16 Å) and 4 Sr at 3.35 Å"}, "lowest_mixture_of_other_formulas": [{"formula": "Ag", "share_of_atoms": 0.611}, {"formula": "Sr2AgSi3", "space_group": "Fmmm", "share_of_atoms": 0.333, "formation_energy_eV_per_atom": -0.532, "structure_is_by_analogy": true}, {"formula": "Si", "share_of_atoms": 0.056}], "energy_above_that_mixture_meV_per_atom": 26}, "notes_on_the_results": {"notes": ["The relaxed crystal is itself among the listed phases, one from Alexandria.", "No lower state came from starting with parallel spins.", "Its electrons could fill whole bands, but these overlap the next by at least 1.76 eV."]}, "run_times": {"relaxation_and_ground_state": ["The learned potential PET-MAD, first guess at the structure, which DFT may not use (9 atoms): 13 s on 4 vCPUs (AMD EPYC).", "r²SCAN single point, 5 runs (9 atoms): from 9 s (192 k-points, light settings) to 16 s (512 k-points) on 4 vCPUs (AMD EPYC), summing to 64 s.", "r²SCAN relaxation (9 atoms, 216 k-points, 6 steps): 23 s on 4 vCPUs (AMD EPYC).", "r²SCAN relaxation (9 atoms, 512 k-points, 4 steps): 11 s on 16 vCPUs (AMD EPYC).", "r²SCAN single point with band energies (9 atoms, 294 k-points, bands at 144 k-points): 10 s on 16 vCPUs (AMD EPYC).", "Together these used 12 vCPU-minutes."]}}